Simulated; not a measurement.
{"formula": "Cd4Te3Se", "space_group": "P-43m", "property": "point defect", "of": {"defect": "interstitial H"}, "method": {"name": "HSE06 supercell at one k-point, with the atoms held where r²SCAN+rVV10 left them after a search in PBEsol, and corrected for its size", "program": "VASP 6.6.1, with our DFT code for the band gap and the permittivities, and pydefect 0.10.1 for the correction", "known_error": "Hydrogen's levels were 0.09 eV from measured ones on average in eight semiconductors."}, "notes": ["Charges from +1 to −1 were calculated, in a supercell of 48 atoms whose images lie 11.1 Å apart. There, at one mean-value k-point, away from Γ, VASP relaxed eleven defect structures with PBEsol, and then, with r²SCAN+rVV10, the best at each charge that the defect held. A relaxation stops, often at its first step in the second functional, once it is predicted to gain under 4 meV more in the first or 8 meV in the second, and that gain is counted. One that runs out of steps may have up to 50 meV left. The size correction (after Kumagai and Oba) uses a static permittivity of 10.5.", "Only its likeliest places were calculated, so a lower one may have been missed. Only the nearest neighbours are listed, so longer bonds may be left out.", "A shallow level's depth isn't the hybrid's own, since the model takes its mass and permittivity from the study in r²SCAN.", "The remaining notes are on the crystal's structure and ground state.", "Without spin–orbit coupling, a narrow gap in r²SCAN+rVV10 of a compound of Sb, Te, Hg or Tl can be too wide as well as too narrow.", "With spin–orbit coupling a gap in r²SCAN+rVV10 is usually too narrow, so it needn't be nearer the real one than the gap without."], "caution": "Some of these results are doubtful; see the notes after them.", "structure": {"cell": {"a": 6.414}, "sites": [["Cd", "4e", 0.2409, 0.2409, 0.2409], ["Te", "3c", 0, 0.5, 0.5], ["Se", "1a", 0, 0, 0]], "relaxed_in": "r²SCAN+rVV10", "starting_structure": "an ordered model of a disordered alloy, made by putting other elements into a structure from the Materials Project or the Crystallography Open Database and relaxing it with the learned potential PET-OMat"}, "values": {"host_band_gap_eV": 1.44, "stable_charges": [1, 0], "transition_levels": [{"charges": "+1/0", "above_valence_band_eV": 1.43, "below_conduction_band_eV": 0.01, "kind": "shallow donor"}]}, "ground_state": {"method": "r²SCAN+rVV10", "program": "our DFT code", "energy_above_hull_meV_per_atom": 11, "magnetic_order": "none"}, "notes_on_the_results": {"notes": ["VASP then ran HSE06 on three of the defect's structures and on the perfect cell, with the atoms held. Those are the states that were stable in r²SCAN or might become so, and the hybrid hasn't tested any other charge. The valence-band top is the perfect cell's highest level, moved by r²SCAN's step from its k-point to the true top, and the gap of 1.4 eV is HSE06's by our DFT code. These values leave out spin–orbit coupling, which narrows the ground state's gap by 0.23 eV.", "As the Fermi level rises through the gap, the defect's charge goes from +1 to 0. (+1/0) is shallow: no deeper state of its electron was found, and a hydrogen-like model with a calculated band mass of 0.11 free-electron masses binds it by roughly 0.013 eV. No negative state was found to be stable in the gap (though the crossing (+1/−1) lies only 0.03 eV inside the conduction band).", "Counting from the valence-band top, the study from r²SCAN+rVV10's energies, in the same gap, has (+1/−1) at 1.27 eV.", "At a charge of +1, it has 1 Se at 1.49 Å, and one Cd atom has moved 1.0 Å away from it.", "Another form of this crystal is 3 meV per atom lower, so this one may be unstable to a distortion that this supercell can't hold."]}, "run_times": {"this_property": ["Our DFT code, r²SCAN single point, 2 runs (8 atoms): 7 s (32 k-points) and 11 s (128 k-points) on 4 vCPUs (AMD EPYC).", "Our DFT code, r²SCAN single point with band energies, 3 runs (8 atoms): from 4 s (32 k-points, bands at 2 k-points) to 10 s (5×5×5 k-mesh, bands at 4 k-points) on 4 vCPUs (AMD EPYC), summing to 21 s.", "Our DFT code, HSE06 single point (8 atoms, 54 k-points): 25 s on 16 vCPUs (AMD EPYC).", "Our DFT code, r²SCAN DFPT Γ-point phonons, permittivity and Born charges with their ground state (8 atoms, 5×5×5 k-mesh, 7×7×7 k-mesh for the density and further k-points of its own for the field's response): 68 s on 16 vCPUs (AMD EPYC).", "pydefect, finite-size charge corrections, 17 runs: 2 s each on 4 vCPUs (AMD EPYC), summing to 34 s.", "Its runs, timed or not, include those on the perfect crystal, and the semilocal search for the defect's structures."]}}